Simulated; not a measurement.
{"fragment": "CH2CH2I", "formula": "C2H4I", "covered_by": "(CH3)3CN*, 5 in the cell, or 2.9 a nm²", "face": "Mo(110)", "about": "Part of a network of reactions for the thermal atomic layer deposition of Mo on itself. The slab was cut from the crystal at rev-vdW-DF2's lattice (a = 3.149 Å), and is 6.7 Å thick, with its lowest 50% of atoms held. In rev-vdW-DF2's tests of this slab with Cl, CO and an adatom, a finer k-mesh than the energies' moved an energy of adsorption by up to 0.03 eV (1.5%), a wider cell (where the site was the same) by 0.02 eV (0.8%), and more held layers by 0.02 eV (0.9%), where the percentages are of those energies' mean size. ", "method": "Plane-wave PAW DFT in our DFT code. rev-vdW-DF2 made the structures and vibrations, from starts that learned potentials proposed, and r²SCAN+rVV10, optB88-vdW and RPBE are single points on those structures. optB88-vdW is close kin to rev-vdW-DF2, so their agreement shows little. RPBE has no dispersion, so it binds large fragments too weakly, to the slab and to each other. A star marks what is adsorbed. Energies are electronic, with no zero-point energy unless they say so. PET-MAD ran with D3 dispersion. The slab is Mo100, with its lowest 50 atoms held, in a cell of 1.75 nm² by 25 Å, with a dipole correction. Its k-mesh is 2×2 shifted for structures and 3×3 for energies, which are extrapolated from a Gaussian smearing of 0.2 eV. Each energy had a search for lower electronic states. rev-vdW-DF2's also tested for a magnet, and the other methods have spin only where it found one. In a bond or a structure the slab's atoms are marked (s) and the layer's (l), and z is from the slab's highest atom under the layer alone. Atoms count as bonded within 1.22 times the sum of their covalent radii plus 0.1 Å, and hollows of different stacking aren't told apart. Wavenumbers are with the slab held still, so by the reduced mass the stretch of a bond to one of its atoms is too low, by up to about half where that atom is much the lighter. The layer is held still too, so the stretch of a heavy atom's bond to one of its light atoms can be several times too low. The layer's copies are spectators, and whatever the equation names is added to them. Every structure has that same count, which stay whole on the slab but are arranged anew, and its energy is taken against the layer alone, as its own search arranged it, which needn't be the lowest way. What is added can squeeze the spectators into the rest of a small cell, which can cost more than on a wide face at this coverage. Only a metal atom that is added, bare or in a complex, may bond to spectators, and not if one of its ligands is their like. Any other bond to one counts as another species, and so as another step. Whether such a layer would form, or last at a process's temperature, isn't tested here.", "the_layer_alone_in_rev-vdW-DF2": {"copies_by_their_bonds": {"N to 3 Mo": 5}}, "known_errors": ["Against 9 binding energies of H, O and small molecules on Ru, Rh and Ir, derived from measurements, the mean absolute error was 0.33 eV (29% of the mean size) in rev-vdW-DF2, 0.49 (43%) in r²SCAN+rVV10, 0.33 (29%) in optB88-vdW and 0.29 (25%) in RPBE. In rev-vdW-DF2, all of them were too strong. RPBE's error is mostly that of NH₃ and two alkanes, which it binds too weakly or not at all. In rev-vdW-DF2, 7 differences between them of over 0.2 eV (0.61 on average) were 25% off, and 100% had the right sign. So rev-vdW-DF2 missed our pass mark (0.2 eV and 25%, with differences under 50% off and 85% right in sign). Trends between faces are barely tested. No measured case had a halogen, a precursor or a large ligand, or was on Mo or a compound.", "That check is of clean faces. Among spectators only two values were checked, water's binding among O on Ru and CO's barrier to burning among O on Rh (with 0.44 of a layer, against the measured 0.5), and the mean absolute error was 0.18 eV (20% of the mean size) in rev-vdW-DF2, 0.33 (37%) in r²SCAN+rVV10, 0.18 (21%) in optB88-vdW and 0.27 (30%) in RPBE. These are too few for a pass.", "A lower arrangement may exist. A fragment that is no step's reactant has seldom had such a start.", "Of 161 random states and tops on covered faces, a search twice as long from another seed found one lower by over 0.1 eV for 29 (18%), by 1.12 eV at most, and only a higher one for 25. It found one for 1 of the 2 that had none.", "In 14 random cases with no spin in the narrower cells, VASP's r²SCAN+rVV10 gave the saddles' heights over their two ends within 0.008 eV of this program's on average (1.0% of their mean size), and 0.04 eV at worst."], "search": "The learned potential PET-MAD relaxed 73 starts, and then 32 changes to the lowest. Some were set aside, as it broke up (37 starts). Another learned potential relaxed the lowest again. DFT relaxed 4 of the proposed structures.", "reaction": "2 CH4(g) + HI(g) → CH2CH2I* + 2.5 H2(g)", "its_energy_eV": {"covered": {"rev-vdW-DF2": 0.81, "r²SCAN+rVV10": 0.86, "optB88-vdW": 0.73, "RPBE": 2.51, "range": "1.78 eV, 145% of their mean size (0.13 eV without RPBE)", "signs": "agree"}}, "in_rev-vdW-DF2": {"bonded": "C to 3 Mo; H to 1 Mo (×2)", "bonds_to_the_slab_Å": {"C1–Mo(s)": [2.29, 2.5, 2.52], "H2–Mo(s)": [2.14], "H3–Mo(s)": [2.13]}, "own_bonds_Å": {"C1–H2": 1.14, "C1–H3": 1.14, "C1–C4": 1.48, "C4–H5": 1.09, "C4–H6": 1.09, "C4–I7": 2.36}, "bader_charge_e": -0.69, "bader_charges_e": {"C1": -0.39, "H2": -0.04, "H3": -0.04, "C4": -0.1, "H5": 0.05, "H6": 0.05, "I7": -0.22}, "work_function_eV": {"the_layer_alone": 3.5, "with_it": 3.93}, "wavenumbers_cm-1": "30 32 74 203 214 270 293 453 649 751 975 1017 1034 1180 1242 1265 1399 2529 2563 3051 3134", "to_the_nearest_spectators_Å": ["H6–H(l) 1.88", "H5–H(l) 2.00", "H3–H(l) 2.10"], "structure_Å": "C1 0.00 0.00 1.73; H2 0.01 -1.11 1.97; H3 1.06 0.35 1.95; C4 -0.91 0.66 2.69; H5 -1.94 0.30 2.69; H6 -0.84 1.75 2.72; I7 -0.38 0.21 4.95; Mo(s) 1.60 0.73 -0.08; Mo(s) -1.15 0.81 -0.08; Mo(s) -0.31 -1.72 -0.06; H(l) 0.15 3.34 2.88; H(l) -2.57 -1.58 2.95; H(l) 1.93 -1.22 3.04"}, "notes": ["So that value says nothing of the layer's effect, and isn't given."], "doubts": ["Some of these results are doubtful; see the notes after them."], "notes_on_the_results": {"doubts": ["In rev-vdW-DF2 1 of 4 starts of CH2CH2I* didn't stay as they were. The lowest of those became C2H4* + I*, 0.21 eV below the given state, which may be short-lived."]}, "run_times": ["a search for a fragment's layers with the learned potential PET-MAD (226 atoms): 4,236 s on 16 vCPUs (AMD EPYC).", "anneals by molecular dynamics, and relaxations with a learned potential, and not DFT (170 atoms): 142 s on one shared H100.", "relaxations with a learned potential, and not DFT, 2 runs (170 to 177 atoms): 2 s each on one shared H100.", "rev-vdW-DF2 relaxation of a slab in our DFT code, 8 runs (170 to 177 atoms): 277 to 1,566 s each on 16 vCPUs (AMD EPYC, Intel Xeon).", "a run of our DFT code that needed more memory, 2 runs (170 to 177 atoms): 290 to 297 s each on 16 vCPUs (AMD EPYC).", "rev-vdW-DF2 single point on a slab in our DFT code, with a search for lower electronic states, 2 runs (170 to 177 atoms): 303 to 510 s each on 32 vCPUs (AMD EPYC).", "a search for a fragment's poses with the learned potential PET-MAD (107 atoms): 635 s on 16 vCPUs (AMD EPYC).", "a search for a fragment's poses among spectators with the learned potential PET-MAD (177 atoms): 686 s on 16 vCPUs (AMD EPYC).", "r²SCAN+rVV10 single point on a slab in our DFT code, with a search for lower electronic states, 2 runs (170 to 177 atoms): 345 to 1,364 s each on 16 vCPUs (AMD EPYC, Intel Xeon).", "optB88-vdW single point on a slab in our DFT code, with a search for lower electronic states, 2 runs (170 to 177 atoms): 108 to 134 s each on 16 vCPUs (AMD EPYC).", "RPBE single point on a slab in our DFT code, with a search for lower electronic states, 2 runs (170 to 177 atoms): 95 to 113 s each on 16 vCPUs (AMD EPYC).", "rev-vdW-DF2 single point on a slab in our DFT code, with a search for lower electronic states (170 atoms): 82 s on 16 vCPUs (AMD EPYC).", "rev-vdW-DF2 force constants of an adsorbate by finite differences in our DFT code, 2 runs (177 atoms): 747 to 984 s each on 16 vCPUs (AMD EPYC)."]}